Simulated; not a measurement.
{"formula": "RbMnZnH6", "space_group": "P-6m2", "property": "magnetic ground state among collinear orders", "method": {"name": "r²SCAN", "program": "dft", "known_error": "On insulators without a U in our tests, it told rightly whether a magnet has a net moment or is an antiferromagnet in 124 of 135, missed measured ordered moments by 0.4 μB on average, and gave an order to 9 of 22 that really have none. Its competing phases and elements may have used any of our builds. Put on one zero, their energies agreed within 0.13 meV per atom in nine of ten, but about one magnetic run in fifty ended in another state."}, "notes": ["The moments are spins alone, and a site's is that within a sphere whose radius is about 0.4 of its atom's shortest bond."], "caution": "Some of these results are doubtful; see the notes after them.", "values": {"magnetic_order": "antiferromagnetic", "kind_of_order_is_decided_in_this_method": true, "net_moment_μB_per_formula_unit": 0.0, "site_moments_μB": {"Mn": [1.56, -1.56]}, "list_of_orders": [{"order": "the ground state's order (spins opposed in none of the Mn–Mn pairs at 4.59 Å and all at 5.71 Å)", "energy_meV_per_magnetic_atom": -1.3}, {"order": "spins opposed in none of the Mn–Mn pairs at 4.59 Å and half at 5.71 Å", "energy_meV_per_magnetic_atom": -0.7}, {"order": "parallel spins", "energy_meV_per_magnetic_atom": 0}, {"order": "spins opposed in 1/3 of the Mn–Mn pairs at 4.59 Å and none at 5.71 Å", "energy_meV_per_magnetic_atom": 4.2}]}, "structure": {"cell": {"a": 4.587, "c": 5.713}, "sites": [["Rb", "1a", 0, 0, 0], ["Mn", "1d", "1/3", "2/3", 0.5], ["Zn", "1f", "2/3", "1/3", 0.5], ["H", "6n", 0.4819, 0.5181, 0.3059]], "relaxed_in": "r²SCAN", "starting_structure": "a calculated one from the Alexandria database"}, "ground_state": {"method": "r²SCAN", "program": "dft", "energy_above_hull_meV_per_atom": 57}, "notes_on_the_results": {"notes": ["By their coarse meshes of k-points, the list's energies can be several meV off.", "Spins are parallel out to 4.59 Å, and opposed in all of the Mn–Mn pairs at 5.71 Å and in all at 7.33 Å. The spins form alternating (001) layers, 5.7 Å apart.", "This is the lowest state found from 11 collinear starts. The list's distances and energies, per Mn, are from rougher runs with fewer k-points, on the structure relaxed from parallel spins. With the full k-points, and relaxed only where that promised a gain, this state lies 1.3 meV per Mn below parallel spins. Relaxing this order promised next to no gain, so its structure is the one to which the parallel start relaxed. The list leaves out further states, from +5.8 up.", "Without a U, the gap in r²SCAN of a compound with moments on an open d shell can be several times too narrow."]}}